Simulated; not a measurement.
{"formula": "CaPd3Ti4O12", "space_group": "Im-3", "property": "lattice thermal conductivity", "of": {"temperature_K": 300}, "method": {"name": "harmonic phonons by finite displacements in r²SCAN", "program": "Our DFT code for the forces and phonopy 4.13 for the interpolation, with our own scripts for the force constants and sums", "known_error": "In our tests of r²SCAN, 11 of 136 crystals with a measured structure had an imaginary mode, and in 7 crystals whose lowest mode was at 20i to 73i cm⁻¹, VASP's lay within 9 cm⁻¹ of it."}, "notes": ["The remaining notes are on the crystal's structure and ground state.", "The measured crystal that matches it was made under high pressure, and may be only metastable at normal pressure."], "caution": "Some of these results are doubtful; see the notes after them.", "values": {"conductivity_W_per_m_K": null}, "structure": {"cell": {"a": 7.494}, "sites": [["Ca", "2a", 0, 0, 0], ["Pd", "6b", 0, 0.5, 0.5], ["Ti", "8c", 0.25, 0.25, 0.25], ["O", "24g", 0, 0.179, 0.2947]], "relaxed_in": "r²SCAN", "starting_structure": "a measured one from the Crystallography Open Database"}, "ground_state": {"method": "r²SCAN", "program": "our DFT code", "energy_above_hull_meV_per_atom": 80, "magnetic_order": "none"}, "notes_on_the_results": {"notes": ["No conductivity was calculated, since the Boltzmann equation needs every phonon to be real.", "There are imaginary modes at 3 of the 3 wavevectors that were calculated. The lowest calculated mode is 95i cm⁻¹ at Γ. It has 100% of its kinetic energy on Ti. Ti moves furthest. So the crystal would distort at 0 K, unless zero-point motion prevents it. Heat can make such a structure stable, which harmonic phonons can't show.", "The remaining notes are on the crystal's structure and ground state.", "In our tests on compounds of Rh, Ir, Pd, Pt or Au with oxygen or a halogen, so narrow a gap in r²SCAN was typically 45 to 65% narrower than HSE06's, which may itself be too wide."]}, "run_times": {"this_property": ["Our DFT code, r²SCAN single point (20 atoms, 256 k-points): 18 s on 4 vCPUs (AMD EPYC).", "Our DFT code, r²SCAN single point, 28 runs: from 29 s (20 atoms, 256 k-points) to 93 s (40 atoms, 128 k-points) on 16 vCPUs, summing to 31 min.", "Our DFT code, r²SCAN DFPT permittivity and Born charges with their ground state (20 atoms, 6×6×6 k-mesh, further k-points of its own for the field's response): 39 s on 16 vCPUs (AMD EPYC).", "phonopy, phonon spectrum and thermal properties from given force constants (20 atoms): 5 s on 4 vCPUs (Intel Xeon).", "phonopy, phonon density of states from given force constants (20 atoms): 2 s on 4 vCPUs (Intel Xeon).", "Together these used 8.4 vCPU-hours."]}}